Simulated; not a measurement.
{"title": "On SnF₄(001), one Sn atom takes 1 en", "sort": "ligand addition", "process": "A model of a step in thermal atomic layer etching. Materials and reagents are varied systematically, so this pair needn't be a known or workable etch.", "surface": "SnF₄(001). The reacting atom is one of the top Sn atoms, chosen for its low coordination. It starts with 6 F as neighbours, of which 2 F are terminal.", "notation": "Each energy is that of its equation's right side less the left, so it's negative where energy is released. What isn't in square brackets is a gas. en is ethylenediamine.", "series": [{"series": "On fluorides and fluorinated surfaces, a metal atom takes 1 en", "what_changes": "the surface", "here": "SnF₄(001)"}, {"series": "On SnF₄(001), one Sn atom takes 1 of a neutral base", "what_changes": "the ligand", "here": "en"}], "method": {"slab": "The slab was cut from the crystal, at r²SCAN+rVV10's lattice, as a stoichiometric and nonpolar one whose ending the learned potential PET-MAD chose. Both its sides were relaxed in r²SCAN+rVV10 before its lowest atoms were held. For this record DFT relaxed all but the 40 held atoms of the slab's 150 (Sn₃₀F₁₂₀), in a periodic cell of 12.84 by 12.84 Å at 90° (1.65 nm²) that is 30 Å high.", "dft": "Plane-wave PAW DFT in our DFT code, with a cutoff of 570 eV (around which the plane waves fade out), the Γ point alone, Gaussian smearing of 0.02 eV and a dipole correction. Each gas is one molecule in a box, at the same cutoff. Structures were converged on r²SCAN+rVV10's own forces, to 0.03 eV/Å unless a doubt says otherwise, by our optimiser, in which a learned potential only chooses the next point. Each energy is then a single point with a search for lower electronic states, magnetic ones included. The values in HSE06-D3(BJ), rev-vdW-DF2, RPBE and ωB97M-V are such single points on r²SCAN+rVV10's structures, and not those methods' own minima or saddles. RPBE has no dispersion term, so can put a state that dispersion binds, as it does a large adsorbed molecule, far too high.", "search": "Each changed surface was searched with the potential PET-MAD-S 1.6, learned from r²SCAN without spin, with D3(BJ) added, in 192 to 480 relaxations from random starts, short hot dynamics, ligands placed anew and hops of anions. Only forms in which every ligand is whole and bonded to the reacting atom, and no other metal atom has moved by over 1.6 Å, were counted. Those counts include a deeper search, from new starts and with more moves of anions, for the surface without its Sn atom and 4 F. The vacancy was also searched without the limit on moves, which gained 0.1 eV at most. Molecules' shapes and spins were searched with the learned potential OrbMol-v2. DFT relaxed the lowest one or few of each, and its own lowest is given. A lower form may exist.", "crystal": "The bulk crystal is SnF₄ in the space group I4/mmm, relaxed in r²SCAN+rVV10, with a 6×6×7 mesh of k-points."}, "known_errors": ["This sort of step hasn't been checked against measurements on surfaces.", "A search with twice the effort and another seed led DFT to a form of one of the changed surfaces over 0.1 eV lower in 11 of 46 repeated cases (by up to 1.33 eV). Those repeats were made without any deeper search. On halides, slabs with 1.5 to 2.1 times the atoms changed 12 cases' energies by 0.076 eV on average (2.1% of their mean size), and by at most 0.22. VASP, on the same structures and where it found the same total moments, changed 26 cases' energies by 0.035 eV on average (1.3% of their mean size), and by at most 0.18. A finer k-mesh changed 24 cases' energies by 0.007 eV on average (0.2% of their mean size), and by at most 0.08.", "With two or more ligands on the atom, one search alone can miss a far lower form. ", "Molecules and crystals passed our check of the changes between like cases, against measured or tabulated enthalpies, which include the vibrations that these energies lack. r²SCAN+rVV10's mean errors, with their shares of the enthalpies' mean size, were 0.17 eV (5%) for 19 sublimations of halides, 0.10 eV (9%) for 13 gaseous dimers and adducts, 0.31 eV (33%) for 9 gas reactions that each exchange two to four F for Cl (half of it from InF₃ alone) and 0.33 eV (35%) for 4 reactions that form gaseous acetylacetonates. In the first two groups its values mostly lie above the enthalpies. On r²SCAN+rVV10's structures the four shares were 4, 8, 50 and 52% in HSE06-D3(BJ); 11, 10, 39 and 46% in rev-vdW-DF2; 43, 42, 41 and 53% in RPBE; 4, 5, 35 and 24% in ωB97M-V.", "Energies are electronic ones, extrapolated to no smearing, with no zero-point, thermal or entropy terms and no spin–orbit coupling. They hold for this slab and coverage, and the slab's size wasn't varied for this case.", "These are differences between minima. No barrier was calculated, nor any decomposition of the ligands, and each gas is the one written molecule, though some would condense or form larger ones."], "values": [{"quantity": "energy to take up the last ligand", "definition": "[the starting surface] + en → [the surface with 1 en on its Sn atom]", "eV": {"r²SCAN+rVV10": -2.69, "HSE06-D3(BJ)": -2.37, "rev-vdW-DF2": -2.73, "RPBE": -1.71, "ωB97M-V": -2.59}, "agreement": "The 4 methods with dispersion agree on the sign, and span 0.36 eV, or 13% of r²SCAN+rVV10's value. RPBE, without dispersion, has the same sign as r²SCAN+rVV10."}, {"quantity": "energy for the atom to leave with its ligands", "definition": "[the surface with 1 en on its Sn atom] → [the surface without its Sn atom and 4 F] + SnF₄(en)", "eV": {"r²SCAN+rVV10": 4.77, "HSE06-D3(BJ)": 4.15, "rev-vdW-DF2": 3.83, "RPBE": 1.61, "ωB97M-V": 4.53}, "agreement": "The 4 methods with dispersion agree on the sign, and span 0.94 eV, or 20% of r²SCAN+rVV10's value. RPBE, without dispersion, has the same sign as r²SCAN+rVV10."}, {"quantity": "energy for the atom to leave as its plain halide", "definition": "[the starting surface] → [the surface without its Sn atom and 4 F] + SnF₄", "eV": {"r²SCAN+rVV10": 4.56, "HSE06-D3(BJ)": 4.04, "rev-vdW-DF2": 3.28, "RPBE": 1.47, "ωB97M-V": 4.3}, "agreement": "The 4 methods with dispersion agree on the sign, and span 1.28 eV, or 28% of r²SCAN+rVV10's value. RPBE, without dispersion, has the same sign as r²SCAN+rVV10."}, {"quantity": "energy of the whole removal from this site", "definition": "[the starting surface] + en → [the surface without its Sn atom and 4 F] + SnF₄(en)", "eV": {"r²SCAN+rVV10": 2.08, "HSE06-D3(BJ)": 1.78, "rev-vdW-DF2": 1.1, "RPBE": -0.1, "ωB97M-V": 1.94}, "agreement": "The 4 methods with dispersion agree on the sign, and span 0.98 eV, or 47% of r²SCAN+rVV10's value. RPBE, without dispersion, has the opposite sign to r²SCAN+rVV10."}, {"quantity": "energy of the whole removal from the bulk crystal", "definition": "[one Sn atom's share of the bulk crystal] + en → SnF₄(en)", "eV": {"r²SCAN+rVV10": -0.35, "HSE06-D3(BJ)": -0.52, "rev-vdW-DF2": -0.71, "RPBE": -1.28, "ωB97M-V": -0.4}, "agreement": "The 4 methods with dispersion agree on the sign, and span 0.36 eV, or 103% of r²SCAN+rVV10's value. RPBE, without dispersion, has the same sign as r²SCAN+rVV10."}], "states": {"about": "All of these are r²SCAN+rVV10's, unless a key names another method. An atom's number is its place in the cell, and a bonded neighbour is any atom within about 1.3 times the sum of the covalent radii. A slab's gap and edges are those of the whole thin slab at its k-points, surface states and underside included, so they aren't the material's own. Where a molecule has no bound empty level, its LUMO is a state of its box. The dipole is the whole cell's, and is positive where its positive end is on top. Numbers differ from state to state. Positions are those of the reacting atom, its ligands and their bonded neighbours, or of the atoms around a vacancy, with the vacuum along +z.", "each": [{"state": "the starting surface", "formula": "Sn₃₀F₁₂₀", "bonded_neighbours_Å": {"Sn13": "F79 1.87, F80 1.89, F78 2.03, F83 2.03, F117 2.03, F92 2.03"}, "bonds_that_tie_it_to_the_surface_Å": {"Sn13": [2.03, 2.03, 2.03, 2.03]}, "bader_charges_e": {"Sn13": 2.87}, "gap_eV": {"r²SCAN+rVV10": 4.47, "HSE06-D3(BJ)": 5.94}, "band_edges_from_the_vacuum_eV": {"r²SCAN+rVV10": {"highest_filled": -11.32, "lowest_empty": -6.85}, "HSE06-D3(BJ)": {"highest_filled": -12.55, "lowest_empty": -6.61}}, "dipole_e_Å": 0.0, "positions_Å": "Sn13 6.42 0.00 15.54; F78 7.06 1.93 15.56; F79 6.42 0.00 17.41; F80 6.42 0.00 13.65; F83 8.35 -0.64 15.56; F92 5.78 -1.93 15.56; F117 4.49 0.64 15.56"}, {"state": "the surface with 1 en on its Sn atom", "formula": "Sn₃₀C₂H₈N₂F₁₂₀", "other_starts_relaxed_by_dft_lie_higher_by_eV": [0.03, 0.04, 0.14], "bonded_neighbours_Å": {"Sn13": "F80 1.90, F117 2.05, F83 2.09, F79 2.14, F78 2.14, N154 2.25, N151 2.26"}, "bonds_that_tie_it_to_the_surface_Å": {"Sn13": [2.05, 2.09, 2.14, 2.14]}, "ligands'_bonds_to_metal_atoms_Å": ["en: N151–Sn13 2.26, N154–Sn13 2.25"], "rise_from_its_starting_place_Å": 0.29, "bader_charges_e": {"Sn13": 2.68, "N151": -1.16, "N154": -1.16, "sum over the ligands": 0.48}, "gap_eV": {"r²SCAN+rVV10": 4.14, "HSE06-D3(BJ)": 5.25}, "band_edges_from_the_vacuum_eV": {"r²SCAN+rVV10": {"highest_filled": -9.3, "lowest_empty": -5.16}, "HSE06-D3(BJ)": {"highest_filled": -10.16, "lowest_empty": -4.9}}, "dipole_e_Å": 1.56, "positions_Å": "Sn13 6.37 -0.02 15.83; F78 7.13 1.93 15.38; F79 5.87 -2.06 15.44; F80 6.24 0.00 13.93; F83 8.30 -0.73 15.48; F117 4.64 1.08 15.90; N151 7.54 0.72 17.62; C152 7.09 0.13 18.90; C153 5.59 -0.07 18.83; N154 5.31 -0.86 17.63; H155 8.51 0.47 17.45; H156 7.48 1.75 17.65; H157 7.61 -0.83 19.02; H158 7.37 0.78 19.73; H159 5.06 0.88 18.74; H160 5.23 -0.58 19.72; H161 5.54 -1.85 17.75; H162 4.32 -0.83 17.37"}, {"state": "en", "formula": "C₂H₈N₂", "other_starts_relaxed_by_dft_lie_higher_by_eV": [0.15], "bader_charges_e": {"N4": -1.04}}, {"state": "the surface without its Sn atom and 4 F", "formula": "Sn₂₉F₁₁₆", "other_starts_relaxed_by_dft_lie_higher_by_eV": [0.0, 0.07, 0.16], "bonded_neighbours_Å": {"F82": "Sn4 1.90", "F78": "Sn21 1.90", "F77": "Sn10 1.86", "F79": "Sn20 1.90", "Sn21": "F113 1.88, F78 1.90, F114 1.92, F123 2.08, F112 2.10, F143 2.13", "Sn15": "F92 1.86, F93 1.88, F102 2.00, F124 2.01, F91 2.04", "Sn10": "F77 1.86, F70 1.88, F67 2.00, F68 2.01, F69 2.04", "Sn20": "F105 1.89, F79 1.90, F111 2.02, F75 2.03, F99 2.04, F110 2.04"}, "gap_eV": {"r²SCAN+rVV10": 3.42, "HSE06-D3(BJ)": 4.88}, "dipole_e_Å": 0.05, "positions_Å": "Sn10 7.72 16.62 15.20; Sn15 5.11 9.08 15.18; Sn20 5.14 15.41 11.73; Sn21 2.71 14.12 15.61; F77 7.22 15.30 16.40; F78 4.50 13.52 15.63; F79 5.30 15.49 13.62; F82 8.34 12.18 15.63"}, {"state": "SnF₄(en)", "formula": "SnC₂H₈N₂F₄", "bonded_neighbours_Å": {"Sn1": "F5 1.92, F4 1.92, F3 1.96, F2 1.96, N9 2.28, N6 2.28"}, "bader_charges_e": {"Sn1": 2.69, "F2": -0.76, "F3": -0.76, "F4": -0.74, "F5": -0.74, "N6": -1.11, "N9": -1.11}, "homo_lumo_gap_eV": {"r²SCAN+rVV10": 6.86, "HSE06-D3(BJ)": 7.76}, "positions_Å": "Sn1 8.18 8.88 10.18; F2 9.91 8.78 9.26; F3 6.25 8.69 10.40; F4 8.29 10.74 10.66; F5 8.69 7.90 11.75; N6 7.52 9.53 8.10; C7 7.64 8.38 7.18; C8 7.13 7.12 7.87; N9 7.90 6.89 9.11; H10 8.11 10.30 7.82; H11 6.57 9.85 8.19; H12 7.09 8.54 6.25; H13 8.70 8.27 6.94; H14 7.20 6.27 7.19; H15 6.09 7.25 8.16; H16 7.41 6.27 9.75; H17 8.83 6.53 8.93"}, {"state": "SnF₄", "formula": "SnF₄", "bonded_neighbours_Å": {"Sn1": "F5 1.88, F4 1.88, F2 1.88, F3 1.88"}, "bader_charges_e": {"Sn1": 2.72, "F5": -0.68}}]}, "run_times": ["r²SCAN+rVV10 relaxation in our DFT code, with the learned potential PET-MAD choosing the steps, 14 runs (145 to 162 atoms): 55 to 130 s each on 16 vCPUs (AMD EPYC, Intel Xeon).", "r²SCAN+rVV10 single point in our DFT code, with a search for lower electronic states, 14 runs (145 to 162 atoms): 74 to 369 s each on 16 vCPUs (AMD EPYC, AMD EPYC 9755, Intel Xeon, Intel Xeon 6975P-C, Intel Xeon Platinum 8259CL).", "search for low forms with the learned potential PET-MAD and D3(BJ), 5 runs (145 to 162 atoms): 1,946 to 8,498 s each on 16 vCPUs (AMD EPYC, Intel Xeon).", "search for low forms with the learned potential PET-MAD and D3(BJ) (150 atoms): 3,029 s on 32 vCPUs (AMD EPYC).", "rev-vdW-DF2 single point in our DFT code, with a search for lower electronic states, 4 runs (145 to 162 atoms): 54 to 257 s each on 16 vCPUs (AMD EPYC, Intel Xeon Platinum 8259CL).", "RPBE single point in our DFT code, with a search for lower electronic states, 4 runs (145 to 162 atoms): 41 to 105 s each on 16 vCPUs (AMD EPYC, Intel Xeon 6975P-C).", "HSE06-D3(BJ) single point in our DFT code, with a search for lower electronic states, 2 runs (145 to 150 atoms): 19 to 20 s each on one H200.", "ωB97M-V single point in our DFT code, with a search for lower electronic states, 2 runs (145 to 150 atoms): 34 to 40 s each on one H200.", "HSE06-D3(BJ) single point in our DFT code, with a search for lower electronic states (162 atoms): 21 s on one H100.", "ωB97M-V single point in our DFT code, with a search for lower electronic states (162 atoms): 47 s on one H100.", "search for a molecule's low forms with the learned potential OrbMol-v2, 3 runs (5 to 17 atoms): 13 to 45 s each on 8 vCPUs (AMD EPYC).", "r²SCAN+rVV10 relaxation of a molecule in our DFT code, with the learned potential OrbMol-v2 choosing the steps, 4 runs (5 to 17 atoms): 15 to 40 s each on 16 vCPUs (AMD EPYC, Intel Xeon).", "r²SCAN+rVV10 single point of a molecule in our DFT code, with a search for lower electronic states, 3 runs (5 to 12 atoms): 35 to 43 s each on 8 vCPUs (AMD EPYC).", "rev-vdW-DF2 single point of a molecule in our DFT code, with a search for lower electronic states, 2 runs (5 to 12 atoms): 20 to 26 s each on 8 vCPUs (AMD EPYC).", "RPBE single point of a molecule in our DFT code, with a search for lower electronic states, 2 runs (5 to 12 atoms): 10 to 15 s each on 8 vCPUs (AMD EPYC).", "HSE06-D3(BJ) single point of a molecule in our DFT code, with a search for lower electronic states (12 atoms): 32 s on 8 vCPUs (AMD EPYC).", "ωB97M-V single point of a molecule in our DFT code, with a search for lower electronic states (12 atoms): 86 s on 8 vCPUs (AMD EPYC).", "r²SCAN+rVV10 single point of a molecule in our DFT code, with a search for lower electronic states (17 atoms): 83 s on 16 vCPUs (Intel Xeon).", "rev-vdW-DF2 single point of a molecule in our DFT code, with a search for lower electronic states (17 atoms): 23 s on 16 vCPUs (AMD EPYC).", "RPBE single point of a molecule in our DFT code, with a search for lower electronic states (17 atoms): 75 s on 16 vCPUs (AMD EPYC).", "HSE06-D3(BJ) single point of a molecule in our DFT code, with a search for lower electronic states (17 atoms): 11 s on one H100.", "ωB97M-V single point of a molecule in our DFT code, with a search for lower electronic states (17 atoms): 22 s on one H100.", "HSE06-D3(BJ) single point of a molecule in our DFT code, with a search for lower electronic states (5 atoms): 10 s on one H200.", "ωB97M-V single point of a molecule in our DFT code, with a search for lower electronic states (5 atoms): 13 s on one H200.", "HSE06-D3(BJ) single point in our DFT code, with a search for lower electronic states (145 atoms): 587 s on 16 vCPUs (Intel Xeon 6975P-C).", "ωB97M-V single point in our DFT code, with a search for lower electronic states (145 atoms): 1,337 s on 16 vCPUs (AMD EPYC).", "r²SCAN+rVV10 single point of the bulk crystal in our DFT code, with a search for lower electronic states (5 atoms): 7 s on 16 vCPUs (AMD EPYC).", "rev-vdW-DF2 single point of the bulk crystal in our DFT code, with a search for lower electronic states (5 atoms): 5 s on 16 vCPUs (AMD EPYC).", "RPBE single point of the bulk crystal in our DFT code, with a search for lower electronic states (5 atoms): 6 s on 16 vCPUs (AMD EPYC).", "HSE06-D3(BJ) single point of the bulk crystal in our DFT code, with a search for lower electronic states (5 atoms): 16 s on one H200.", "ωB97M-V single point of the bulk crystal in our DFT code, with a search for lower electronic states (5 atoms): 18 s on one H100."]}